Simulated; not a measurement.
{"formula": "C12H12CoN4O4", "space_group": "C2/c", "property": "band gap and magnetic moments under pressure", "method": {"name": "r²SCAN+rVV10, from cells of slightly less and more volume with the shape and atoms relaxed, at 0 K", "program": "dft", "known_error": "In our tests of r²SCAN on nine mostly stiff crystals without moments, the gap's dE/d ln V was on average 1.0 eV from the measured one and its dE/dP 7 meV per GPa, though a soft crystal's error per GPa can be many times that, and those tests say nothing of a magnet's slopes."}, "notes": ["Its molecules, chains or layers are only weakly bound to one another, so the modulus, and any slope per GPa, is rough.", "The remaining notes are on the crystal's structure and ground state.", "Without a U, the gap in r²SCAN+rVV10 of a compound with moments on an open d shell can be several times too narrow.", "r²SCAN+rVV10 can choose the wrong magnetic order, or give one to a crystal that really has none."], "caution": "Some of these results are doubtful; see the notes after them.", "values": {"gap_slope_with_pressure_meV_per_GPa": -27.9, "gap_slope_with_log_volume_eV": 0.41, "least_direct_gap_slope_with_log_volume_eV": 0.44, "log_moment_slope_with_log_volume": -0.03, "hydrostatic_bulk_modulus_GPa": 14.8}, "structure": {"cell": {"a": 14.034, "b": 10.635, "c": 8.416, "beta": 94.67}, "sites": [["Co", "4e", 0, 0.1676, 0.25], ["C", "8f", 0.0464, 0.0305, 0.5376], ["C", "8f", 0.0554, 0.3509, 0.0114], ["C", "8f", 0.1078, 0.4248, 0.9164], ["C", "8f", 0.1867, 0.3084, 0.1879], ["C", "8f", 0.205, 0.4421, 0.9622], ["C", "8f", 0.2444, 0.3848, 0.0981], ["O", "8f", 0.0765, 0.1251, 0.4656], ["O", "8f", 0.0846, 0.0174, 0.1617], ["N", "8f", 0.0924, 0.2927, 0.1452], ["N", "8f", 0.2249, 0.2508, 0.3208], ["H", "8f", 0.0204, 0.3357, 0.5181], ["H", "8f", 0.0742, 0.469, 0.8104], ["H", "8f", 0.1808, 0.1039, 0.8615], ["H", "8f", 0.1872, 0.1863, 0.3779], ["H", "8f", 0.2042, 0.2427, 0.6512], ["H", "8f", 0.2499, 0.4976, 0.8906]], "relaxed_in": "r²SCAN+rVV10", "starting_structure": "a measured one from the Crystallography Open Database"}, "ground_state": {"method": "r²SCAN+rVV10", "program": "dft", "energy_above_hull_meV_per_atom": 162, "band_gap_eV": 1.69, "magnetic_order": "antiferromagnetic"}, "notes_on_the_results": {"notes": ["With 2% less and more volume (steps of 0.02 in ln V), and the shape and atoms relaxed, in the same magnetic order, the pressure changes by +0.32 and −0.27 GPa, which is a bulk modulus of 14.8 GPa. Each 1% of volume changes a by 0.21%, b by 0.39% and c by 0.37%, and the angles too.", "The r²SCAN+rVV10 gap changes by −8 meV when squeezed and by +8 meV when stretched, so dE/d ln V is 0.41 eV and dE/dP is −27.9 meV per GPa.", "The least direct gap changes by −9 meV when squeezed and by +9 meV when stretched, so its dE/d ln V is 0.44 eV and its dE/dP is −29.8 meV per GPa.", "The integral of the spin density's size, which is 0.09 μB per atom, changes by +0.06% when squeezed and by −0.06% when stretched, so d ln m/d ln V is −0.03.", "In this method a strain lowers the structure's energy, so it is mechanically unstable, and these results are for it with its symmetry kept.", "A slope of under 1 eV in the volume is within the method's error, so even its sign is unsure.", "The remaining notes are on the crystal's structure and ground state.", "Its volume ends 6% smaller than in the measured structure from which it began. The calculation leaves out thermal and zero-point expansion."]}, "run_times": {"this_property": ["r²SCAN+rVV10 relaxation in a fixed cell, 9 runs (66 atoms, 72 k-points, spin-polarised): from 3.1 min (6 steps) to 7.4 min (9 steps) on 16 vCPUs, summing to 43 min.", "r²SCAN+rVV10 single point with band energies, 3 runs (66 atoms, 72 k-points, bands at 36 k-points, spin-polarised): 2.7 to 3.0 min each on 16 vCPUs (Intel Xeon), summing to 8.4 min.", "Together these used 14 vCPU-hours."]}}